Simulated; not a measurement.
{"formula": "Rb4NaNp3S8", "space_group": "R-3m", "property": "plasma frequency and Fermi velocity", "method": {"name": "r²SCAN+rVV10", "program": "The DFT code and BoltzTraP2 26.3.1", "known_error": "In our tests on 28 metals, its plasma frequencies missed the measured ones by 13% in the median and were mostly too high, most of all in the magnets Fe and FeSn, at 1.7 and 2.6 times the measured."}, "notes": ["BoltzTraP2 interpolated the bands from 1025 irreducible k-points. The sums over the Fermi surface are at 300 K, without spin–orbit coupling, averaged over magnetic domains. The plasma frequency is Drude's, unscreened. All electrons are taken to have one mean free path λ, which isn't calculated. Correlations that make electrons heavier are left out.", "In reality an actinide's 5f bands are much changed by spin–orbit coupling and by correlation, which are left out, so these figures are only a rough guide wherever those bands reach the Fermi level.", "These are the figures of the magnetic order that is given, and can change much with that order.", "The remaining notes are on the crystal's structure and ground state.", "A partly filled 5f shell has several states in r²SCAN, and a calculation can end in one that is up to 0.1 eV per atom above the lowest, with another gap and another ranking of the magnetic orders.", "The ground state's moments on neptunium are the spins alone, without the orbital moments that spin–orbit coupling brings. The real moments on neptunium, and their order, may be quite different, or they may vanish.", "r²SCAN+rVV10 can give a metal moments that are too large, or that the real one lacks, and can choose the wrong order."], "caution": "Some of these results are doubtful; see the notes after them.", "structure": {"cell": {"a": 8.241, "c": 22.694}, "sites": [["Rb", "3a", 0, 0, 0], ["Rb", "9e", 0.5, 0, 0], ["Na", "3b", 0, 0, 0.5], ["Np", "9d", 0.5, 0, 0.5], ["S", "6c", 0, 0, 0.2322], ["S", "18h", 0.1577, 0.8423, 0.1026]], "relaxed_in": "r²SCAN+rVV10", "starting_structure": "a calculated one from the Alexandria database"}, "values": {"plasma_frequency_eV": 0.45, "rms_fermi_velocity_1e5_m_per_s": 0.95, "resistivity_times_mean_free_path_1e-16_ohm_m2": 261, "lowest_plasma_frequency_eV": 0.08, "highest_plasma_frequency_eV": 0.55, "resistivity_times_mean_free_path_along_best_axis_1e-16_ohm_m2": 179, "resistivity_times_mean_free_path_along_worst_axis_1e-16_ohm_m2": null, "spin_polarisation_of_current_percent": 100}, "ground_state": {"method": "r²SCAN+rVV10", "program": "dft", "energy_above_hull_meV_per_atom": 14, "magnetic_order": "ferromagnetic", "kind_of_order_is_decided_in_this_method": false}, "notes_on_the_results": {"notes": ["The plasma frequency is 0.55 eV in the ab plane and 0.08 along c, with a root mean square of 0.45.", "The resistivity times λ is 179 × 10⁻¹⁶ Ω m² in the ab plane and 3000 along c, with a harmonic mean of 261. A product of over 999 isn't given as a value, since it is only rough, and the k-mesh's noise can make it far too low.", "The mean plasma frequency is 0.45 eV for the majority spin and 0.00 eV for the minority spin, which add in squares. In these sums the two spins have 0.24 and 0.00 states per eV and atom. With one relaxation time, the current's spin polarisation is 100%, in favour of the majority spin.", "A plasma frequency under 0.2 eV may be mostly the k-mesh's noise.", "The remaining notes are on the crystal's structure and ground state.", "The magnetic order is undecided, since no other order was obtained on this structure.", "A distortion to a lower symmetry shifts atoms by up to 0.04 Å, which is averaged out in the structure that is given.", "The ground state's Fermi level lies about 0.2 eV above a gap of about 0.3 eV, with 1 electron between them for every 16 atoms. r²SCAN puts the filled 5f levels of neptunium too high and the empty ones too low, which can close a gap, and then makes its magnetic order unreliable.", "Spin–orbit coupling takes the ground state's density of states at the Fermi level from 0.25 to 0.33 per eV per atom."]}, "run_times": {"this_property": ["r²SCAN+rVV10 single point with band energies, with its SCF unconverged, 16 runs (16 atoms, 8×8×8 k-mesh, spin-polarised): from 8.9 min (bands at 150 k-points) to 40 min (bands at 320 k-points) on 16 vCPUs, summing to 5.8 h.", "r²SCAN+rVV10 single point with band energies, 8 runs (16 atoms, 8×8×8 k-mesh, spin-polarised): from 10 min (bands at 55 k-points) to 28 min (bands at 513 k-points) on 32 vCPUs, summing to 3.0 h.", "BoltzTraP2, band interpolation and Boltzmann transport, 4 runs (16 atoms, 4 bands): from 2 s (55 irreducible k-points) to 7 s (1,025 irreducible k-points) on 4 vCPUs (AMD EPYC), summing to 13 s.", "Together these used 188 vCPU-hours."]}}